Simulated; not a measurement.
{"step": "N(CH3)2* → CH3NCH2* + H*", "covered_by": "N(CH3)2*, 2 in the cell, or 1.6 a nm²", "face": "tetragonal MoSi₂(112)", "about": "Part of a network of reactions for the thermal atomic layer deposition of MoSi2 on itself. The slab was cut from the crystal at rev-vdW-DF2's lattice (a = 3.215, c = 7.867 Å), and is 8.3 Å thick, with its lowest 57% of atoms held and Si outermost. In rev-vdW-DF2 it had the lowest surface energy of 19 endings of 9 low-index faces that aren't polar, each in its smallest cell, at chemical potentials midway between those of the film's equilibria with its two neighbouring solids. In rev-vdW-DF2's tests of this slab with Cl, CO and an adatom, a finer k-mesh than the energies' moved an energy of adsorption by up to 0.02 eV (1.8%), a wider cell (where the site was the same) by 0.03 eV (2.3%), and more held layers by 0.09 eV (7.4%), where the percentages are of those energies' mean size. Its outer atoms shift off their symmetric places, in patterns that lie within 0.02 eV a cell of one another. The film is taken to be this form of the crystal, though it may grow in another, or be amorphous.", "method": "Plane-wave PAW DFT in our DFT code. rev-vdW-DF2 made the structures and vibrations, from starts that learned potentials proposed, and r²SCAN+rVV10, optB88-vdW and RPBE are single points on those structures. optB88-vdW is close kin to rev-vdW-DF2, so their agreement shows little. RPBE has no dispersion, so it binds large fragments too weakly, to the slab and to each other. A star marks what is adsorbed. Energies are electronic, with no zero-point energy unless they say so. PET-MAD ran with D3 dispersion. The slab is Mo24Si60, with its lowest 48 atoms held, in a cell of 1.24 nm² by 25 Å, with a dipole correction. Its k-mesh is 2×2 shifted for structures and 3×3 for energies, which are extrapolated from a Gaussian smearing of 0.2 eV. Each energy had a search for lower electronic states. rev-vdW-DF2's also tested for a magnet, and the other methods have spin only where it found one. In a bond or a structure the slab's atoms are marked (s) and the layer's (l), and z is from the slab's highest atom under the layer alone. Atoms count as bonded within 1.22 times the sum of their covalent radii plus 0.1 Å, and hollows of different stacking aren't told apart. Wavenumbers are with the slab held still, so by the reduced mass the stretch of a bond to one of its atoms is too low, by up to about half where that atom is much the lighter. The layer is held still too, so the stretch of a heavy atom's bond to one of its light atoms can be several times too low. The layer's copies are spectators, and whatever the equation names is added to them. Every structure has that same count, which stay whole on the slab but are arranged anew, and its energy is taken against the layer alone, as its own search arranged it, which needn't be the lowest way. What is added can squeeze the spectators into the rest of a small cell, which can cost more than on a wide face at this coverage. Only a metal atom that is added, bare or in a complex, may bond to spectators, and not if one of its ligands is their like. Any other bond to one counts as another species, and so as another step. Whether such a layer would form, or last at a process's temperature, isn't tested here. Each reactant and product is at its lowest found, in a cell of its own with the whole layer.", "the_layer_alone_in_rev-vdW-DF2": {"copies_by_their_bonds": {"N to 1 Si": 2}}, "search": "The learned potential PET-MAD began 18 scans and 40 guesses with the bonds half made, tried tops in 64 further arrangements of the spectators, and refined the lowest. DFT tried 3 of its lowest paths, and a lower one may exist. Moves between sites, of the spectators too, are taken to be faster than the step.", "known_errors": ["Against 15 barriers of small molecules on Ru, Rh, Ir and NiAl, derived from measurements (three are those of functionals that match molecular beams, one of them RPBE), the mean absolute error was 0.41 eV (46% of the mean size) in rev-vdW-DF2, 0.50 (55%) in r²SCAN+rVV10, 0.35 (39%) in optB88-vdW and 0.16 (18%) in RPBE. On average rev-vdW-DF2 put the 7 from the gas 0.56 eV (77%) too low, the 5 splittings on the surface 0.29 eV (31%) too low and the 3 recombinations 0.28 eV (22%) too high. In rev-vdW-DF2, 29 differences between them of over 0.2 eV (0.87 on average) were 58% off, and 86% had the right sign. So rev-vdW-DF2 missed our pass mark (0.2 eV and 25%, with differences under 50% off and 85% right in sign). RPBE met it. Trends between faces are barely tested. No measured case had a halogen, a precursor or a large ligand, or was on Mo or a silicide.", "That check is of clean faces. Among spectators only two values were checked, water's binding among O on Ru and CO's barrier to burning among O on Rh (with 0.44 of a layer, against the measured 0.5), and the mean absolute error was 0.18 eV (20% of the mean size) in rev-vdW-DF2, 0.33 (37%) in r²SCAN+rVV10, 0.18 (21%) in optB88-vdW and 0.27 (30%) in RPBE. These are too few for a pass.", "A lower arrangement may exist. A fragment that is no step's reactant has seldom had such a start.", "Of 161 random states and tops on covered faces, a search twice as long from another seed found one lower by over 0.1 eV for 29 (18%), by 1.12 eV at most, and only a higher one for 25. It found one for 1 of the 2 that had none.", "In 14 random cases with no spin in the narrower cells, VASP's r²SCAN+rVV10 gave the saddles' heights over their two ends within 0.008 eV of this program's on average (1.0% of their mean size), and 0.04 eV at worst."], "outcome": "The top is a saddle that was converged on DFT's forces, with a negative curvature along its mode. DFT relaxations from its two sides gave the structures before and after it. Those could stop at 0.05 eV/Å, so either may be a shelf and no true minimum.", "top_above_the_reactants_eV": {"covered": {"rev-vdW-DF2": 1.16, "r²SCAN+rVV10": 1.25, "optB88-vdW": 1.2, "RPBE": 1.22, "range": "0.09 eV, 7% of their mean size (0.09 eV without RPBE)"}, "clean": {"rev-vdW-DF2": 1.15, "r²SCAN+rVV10": 1.2, "optB88-vdW": 1.17, "RPBE": 1.32}}, "top_above_the_products_eV": {"covered": {"rev-vdW-DF2": 0.83, "r²SCAN+rVV10": 0.92, "optB88-vdW": 0.87, "RPBE": 0.86, "range": "0.09 eV, 10% of their mean size (0.09 eV without RPBE)"}, "clean": {"rev-vdW-DF2": 0.83, "r²SCAN+rVV10": 0.95, "optB88-vdW": 0.86, "RPBE": 0.84}}, "reaction_energy_eV": {"covered": {"rev-vdW-DF2": 0.33, "r²SCAN+rVV10": 0.33, "optB88-vdW": 0.33, "RPBE": 0.36, "range": "0.03 eV, 9% of their mean size (0.00 eV without RPBE)", "signs": "agree"}, "clean": {"rev-vdW-DF2": 0.32, "r²SCAN+rVV10": 0.26, "optB88-vdW": 0.31, "RPBE": 0.48}}, "rise_of_the_top_from_the_clean_face_eV": {"rev-vdW-DF2": 0.15, "r²SCAN+rVV10": 0.21, "optB88-vdW": 0.13, "RPBE": 0.26, "range": "0.13 eV, 69% of their mean size (0.08 eV without RPBE)", "signs": "agree"}, "rates": {"about": "By transition-state theory, at kT/h over the highest in free energy of the top and the two sides, with no tunnelling, diffusion or count of equivalent paths. Where two fragments meet, a constant is per site, and is to be multiplied by both coverages. The adsorbate's atoms vibrate harmonically on a rigid slab, with imaginary modes and those under 50 cm⁻¹ raised to that, which understates the entropy of what is loosely bound. They leave out the layer's own vibrations and the entropy of its arrangements.", "°C": [200, 300, 400], "forward": {"rev-vdW-DF2_zero_point_change_to_the_top_eV": -0.16, "rev-vdW-DF2_prefactor_over_the_top_at_300_°C_per_s": "3.1e+12", "log10_rate_constant_per_s": {"rev-vdW-DF2": [1.7, 3.7, 5.0], "r²SCAN+rVV10": [0.8, 2.9, 4.3], "optB88-vdW": [1.3, 3.3, 4.7], "RPBE": [1.1, 3.1, 4.6], "range": [0.9, 0.8, 0.7], "range_without_RPBE": [0.9, 0.8, 0.7]}}, "backward": {"rev-vdW-DF2_zero_point_change_to_the_top_eV": -0.05, "rev-vdW-DF2_prefactor_over_the_top_at_300_°C_per_s": "2.7e+13", "log10_rate_constant_per_s": {"rev-vdW-DF2": [5.0, 6.5, 7.6], "r²SCAN+rVV10": [4.0, 5.7, 6.9], "optB88-vdW": [4.6, 6.2, 7.3], "RPBE": [4.7, 6.3, 7.4], "range": [1.0, 0.8, 0.7], "range_without_RPBE": [1.0, 0.8, 0.7]}}}, "in_rev-vdW-DF2": {"apart": {"N(CH3)2*": "N to 1 Si", "CH3NCH2*": "C to 1 Si; N to 1 Si", "H*": "H to 1 Si"}, "along_the_path": {"before": {"eV_against_the_top_on_the_structures_mesh": -1.16, "parting_C1–H3_Å": 1.11, "bonded": "N to 1 Si"}, "top": {"eV_against_the_top_on_the_structures_mesh": 0.0, "parting_C1–H3_Å": 1.77, "bonded": "H to 1 Si; N to 1 Si"}, "after": {"eV_against_the_top_on_the_structures_mesh": -0.44, "parting_C1–H3_Å": 3.61, "bonded": "H to 1 Si; N to 1 Si"}}, "at_the_top": {"bonds_to_the_slab_Å": {"H3–Si(s)": [1.65], "N5–Si(s)": [1.9]}, "own_bonds_Å": {"C1–H2": 1.09, "C1–H4": 1.09, "C1–N5": 1.32, "N5–C6": 1.47, "C6–H7": 1.1, "C6–H8": 1.1, "C6–H9": 1.1}, "bader_charge_e": -0.75, "bader_charges_e": {"C1": 0.53, "H2": 0.09, "H3": -0.44, "H4": 0.06, "N5": -1.38, "C6": 0.32, "H7": 0.04, "H8": 0.03, "H9": 0.01}, "work_function_eV": {"the_layer_alone": 4.01, "with_it": 3.52}, "wavenumbers_cm-1": "649i 73 103 116 199 249 305 394 519 671 805 919 1005 1070 1100 1217 1284 1381 1393 1418 1436 1501 2925 2990 2992 3020 3099", "to_the_nearest_spectators_Å": ["H3–H(l) 2.63", "C1–C(l) 3.50"], "structure_Å": "C1 0.00 0.00 2.08; H2 0.57 0.77 1.55; H3 -1.45 0.76 1.42; H4 -0.33 0.20 3.11; N5 0.14 -1.25 1.69; C6 -0.44 -2.33 2.50; H7 -1.42 -2.62 2.09; H8 0.21 -3.22 2.44; H9 -0.54 -2.01 3.54; Si(s) -2.05 1.27 -0.03; Si(s) 0.72 -1.62 -0.08; H(l) -0.71 3.24 1.87; C(l) 3.45 0.44 2.54"}}, "run_times": ["a search for a fragment's layers with the learned potential PET-MAD (165 atoms): 3,953 s on 16 vCPUs (AMD EPYC).", "anneals by molecular dynamics, and relaxations with a learned potential, and not DFT (102 atoms): 105 s on one shared H100.", "relaxations with a learned potential, and not DFT (102 atoms): 2 s on one shared H100.", "rev-vdW-DF2 relaxation of a slab in our DFT code, 5 runs (102 atoms): 153 to 615 s each on 16 vCPUs (AMD EPYC, Intel Xeon).", "rev-vdW-DF2 single point on a slab in our DFT code, with a search for lower electronic states, 3 runs (102 to 111 atoms): 44 to 321 s each on 16 vCPUs (AMD EPYC, Intel Xeon).", "a search for a fragment's poses with the learned potential PET-MAD (93 atoms): 737 s on 16 vCPUs (AMD EPYC).", "a search for a step's saddles with the learned potential PET-MAD, 2 runs (93 to 111 atoms): 1,234 to 1,408 s each on 16 vCPUs (AMD EPYC).", "a search for a fragment's poses among spectators with the learned potential PET-MAD (111 atoms): 664 s on 16 vCPUs (Intel Xeon).", "rev-vdW-DF2 search for a saddle and its ends in our DFT code, with the learned potential PET-MAD choosing the steps (111 atoms): 1,105 s on 16 vCPUs (Intel Xeon).", "r²SCAN+rVV10 single point on a slab in our DFT code, with a search for lower electronic states, 2 runs (102 to 111 atoms): 104 to 183 s each on 16 vCPUs (AMD EPYC).", "optB88-vdW single point on a slab in our DFT code, with a search for lower electronic states, 2 runs (102 to 111 atoms): 56 to 141 s each on 16 vCPUs (AMD EPYC, Intel Xeon).", "RPBE single point on a slab in our DFT code, with a search for lower electronic states, 2 runs (102 to 111 atoms): 32 to 52 s each on 16 vCPUs (AMD EPYC).", "rev-vdW-DF2 force constants of an adsorbate by finite differences in our DFT code, 2 runs (111 atoms): 282 to 370 s each on 16 vCPUs (AMD EPYC)."]}